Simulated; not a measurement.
{"formula": "CeFeGe3", "space_group": "I4mm", "property": "magnetocrystalline anisotropy and orbital moments", "method": {"name": "r²SCAN with spin–orbit coupling, by second variation with a local stand-in for r²SCAN's exchange–correlation kernel in the spins' response", "program": "dft", "known_error": "Our tests hardly cover such a crystal, and so don't give its error."}, "notes": ["None of the figures below is given as a value, since its Ce has a 4f moment, which semilocal functionals spread into a band, so that in our tests on CeRh₃B₂ and CePd₂Al₃, of three such metals, PBE's easy direction was wrong.", "The finest k-mesh has 3,456 points, with 62 empty bands and a smearing of 0.1 eV.", "An element's sites are numbered as they come in the structure.", "The remaining notes are on the crystal's structure and ground state.", "r²SCAN leaves the 4f electron of trivalent Ce at the Fermi level, which can make an insulator a metal. A partly filled 4f shell has several states in r²SCAN, and a calculation can end in one that is up to 0.1 eV per atom above the lowest. r²SCAN puts the magnetic metals Cr, Fe and Co too low in energy beside many of their compounds, so one that has been made can seem unstable, most of all where that element is among its competing phases.", "r²SCAN can give a metal moments that are too large, or that the real one lacks, and can choose the wrong order."], "values": {"anisotropy_constant_MJ_per_m3": null}, "structure": {"cell": {"a": 4.32, "c": 9.945}, "sites": [["Ce", "2a", 0, 0, 0], ["Fe", "2a", 0, 0, 0.3273], ["Ge", "2a", 0, 0, 0.5559], ["Ge", "4b", 0, 0.5, 0.2372]], "relaxed_in": "r²SCAN", "starting_structure": "a calculated one from the Materials Project"}, "ground_state": {"method": "r²SCAN", "program": "dft", "energy_above_hull_meV_per_atom": 18, "magnetic_order": "ferrimagnetic"}, "notes_on_the_results": {"notes": ["Spin–orbit coupling is added to the collinear state by second variation. In r²SCAN the spin moments within atomic spheres are Ce −0.95, Fe 1.36, Ge1 −0.05, Ge2 −0.03 μB. The magnetic atoms are taken to be those of Ce and Fe.", "The easy axis comes out as c. Spins at right angles to it, along a, cost 0.058 meV per magnetic atom more, so K = 0.199 MJ/m³, to within about 0.077 from the k-points and their smearing.", "Orbital moments within atomic spheres, in second variation, with the spins along c and then along a, and positive where parallel to the atom's spin: Ce −0.206 and −0.206; Fe 0.040 and 0.063 μB.", "In the calculated order, spins are opposed in all of the Ce–Fe pairs at 3.26 Å and in all at 3.50 Å. The real crystal's pattern can be another."]}, "run_times": {"this_property": ["r²SCAN single point with force-theorem magnetic anisotropy (5 atoms, 432 k-points, spin-polarised): 82 s on 4 vCPUs (AMD EPYC).", "r²SCAN single point with force-theorem magnetic anisotropy (5 atoms, 432 k-points, 3,456-point k-mesh for the non-self-consistent bands, spin-polarised): 78 s on 16 vCPUs (AMD EPYC).", "pymatgen, Ewald sums of magnetic dipoles: 1 s on 4 vCPUs (Intel Xeon).", "Together these used 26 vCPU-minutes."]}}